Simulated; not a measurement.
{"material": "amorphous Al₉₄Zr₆ oxynitride with 12% N", "nominal_atomic_percent": {"Al": 38.47, "N": 7.09, "O": 51.98, "Zr": 2.46}, "how_its_cells_were_made": "The learned potential PET-MAD-S 1.6 cooled 6 melts of about 99 atoms (starting temperature 2900 to 3500 K) at 64 to 78 K/ps, with its pressure corrected to DFT's, to 45% of their starting temperature, and then to 300 K in a few ps. VASP, in r²SCAN+rVV10 without spin, then relaxed each glass's atoms and volume at 0 K. Springs kept the hot anions from pairing. So fast a quench leaves more disorder than a real glass has, and the composition may really crystallise or unmix.", "cell": "Number 4 of 6. One cell's values scatter about the glass's.", "atoms_in_the_cell": {"Al": 37, "N": 7, "O": 51, "Zr": 3}, "structure": {"method": "A learned potential's quench, last relaxed in r²SCAN+rVV10 by our DFT code.", "cubic_cell_side_angstrom": 10.236, "positions_angstrom": {"Al": [[0.61, 8.21, 9.08], [5.14, 9.06, 5.31], [6.28, 1.04, 0.23], [8.88, 9.86, 10.19], [0.33, 4.77, 8.84], [9.2, 2.74, 4.23], [8.57, 3.85, 7.1], [6.14, 8.04, 10.2], [8.5, 3.28, 0.3], [1.15, 4.31, 5.65], [4.6, 5.49, 9.99], [7.04, 3.83, 2.99], [7.73, 9.73, 5.39], [9.93, 10.2, 2.89], [3.27, 7.82, 9.06], [3.88, 5.06, 7.22], [7.58, 8.75, 7.76], [1.39, 6.84, 6.96], [3.46, 2.51, 4.74], [4.69, 0.05, 8.19], [6.02, 1.47, 3.51], [9.92, 0.96, 6.74], [5.81, 3.06, 8.72], [2.76, 9.76, 3.64], [0.14, 4.71, 2.3], [7.07, 9.55, 2.57], [7.41, 5.87, 8.81], [0.69, 1.21, 9.79], [2.06, 3.75, 0.46], [3.83, 5.73, 4.75], [4.45, 4.4, 2.47], [5.02, 7.23, 2.59], [2.24, 9.8, 6.62], [1.64, 2.06, 2.44], [6.02, 3.49, 5.86], [7.58, 6.08, 1.92], [2.5, 2.44, 7.7]], "N": [[2.05, 8.39, 7.75], [5.98, 5.49, 2.7], [5.19, 5.15, 5.94], [1.15, 9.06, 3.02], [2.47, 5.62, 6.07], [6.34, 9.98, 4.25], [8.53, 4.31, 1.91]], "O": [[8.77, 4.25, 9.01], [8.18, 6.75, 3.53], [8.69, 9.68, 1.74], [7.59, 8.05, 6.02], [2.88, 1.32, 3.48], [7.82, 5.53, 7.05], [8.37, 0.06, 6.95], [3.7, 6.14, 8.61], [0.84, 0.1, 5.8], [0.77, 1.51, 8.07], [0.07, 4.16, 4.21], [6.59, 7.47, 8.51], [4.16, 3.37, 7.8], [6.44, 8.11, 1.86], [7.72, 2.11, 3.49], [7.39, 4.15, 4.8], [1.97, 7.65, 0.04], [0.48, 9.75, 10.14], [5.49, 2.96, 2.62], [1.87, 1.88, 0.67], [0.09, 4.36, 7.05], [6.92, 3.01, 7.3], [5.96, 4.82, 9.16], [5.69, 9.55, 6.95], [0.5, 6.48, 8.48], [5.17, 1.4, 9.15], [0.18, 7.1, 5.75], [9.08, 8.62, 8.82], [3.47, 6.23, 2.98], [3.75, 4.33, 0.77], [7.08, 9.78, 9.84], [3.4, 9.47, 5.26], [0.58, 6.42, 2.65], [8.99, 9.55, 4.21], [0.55, 4.73, 0.42], [7.62, 6.58, 0.25], [5.15, 2.12, 5.09], [6.07, 0.6, 1.87], [9.27, 1.62, 0.05], [3.77, 8.72, 2.61], [3.59, 4.07, 4.01], [2.19, 2.82, 5.94], [0.08, 1.65, 3.13], [5.14, 7.39, 4.6], [4.69, 6.98, 0.64], [6.88, 2.67, 10.22], [1.69, 3.75, 2.27], [9.2, 2.39, 5.97], [4.54, 8.99, 9.39], [3.21, 0.77, 7.52], [1.88, 3.69, 8.89]], "Zr": [[2.18, 7.52, 1.97], [6.9, 6.22, 5.28], [9.9, 7.65, 4.06]]}}, "density": {"method": "The volume that VASP's r²SCAN+rVV10 gave after the learned potential's quench.", "known_error": "It was 4% from the measured density (root mean square) in 45 oxide glasses and dense films.", "g_per_cm3": 3.38}, "thermal_conductivity": {"method": "Calculated by the harmonic theory of Allen and Feldman, in r²SCAN+rVV10 without spin, by our plane-wave PAW DFT code. That relaxed the cell's atoms again at its volume, to 0.003 eV/Å, and found its force constants by perturbation theory, at 500 eV and Γ. They were interpolated to 4×4×4 wavevectors, with the long-ranged forces of the Born charges. A mode's diffusivity sums its couplings to the others by the heat flux, and we gave that sum's delta function a Gaussian's standard deviation of 1.6 meV, which is four spacings of the lower half of the modes. The modes have Bose–Einstein statistics, and the structure is frozen at every temperature. Anharmonicity, the long free paths of sound waves, any electrons' heat and a film's interfaces are left out.", "known_error": "It usually reads low, and it failed its check on films. For about 55 bulk oxide glasses at room temperature, it gave a median 0.8 of the measured value, and 0.65 to 1.1 for eight in ten. About a quarter of those were measured as diffusivities, which we multiplied by our own heat capacities. For 19 oxide and nitride films the median was 0.8 too, but that range was 0.5 to 1.6, and it predicted the changes between one laboratory's films no better than assuming none. In–Zn and In–Ga–Zn oxides read 0.45 to 0.75, and no oxide of Hf or Zr could be checked. Other temperatures are nearly unchecked, and the cold values can be much lower still, as Si₃N₄'s was at 100 K.", "at_300_k_w_per_m_k": 1.43, "along_x_y_and_z_at_300_k_w_per_m_k": [1.38, 1.38, 1.51], "by_temperature_w_per_m_k": {"100 K": 0.531, "150 K": 0.852, "200 K": 1.1, "250 K": 1.29, "300 K": 1.43, "400 K": 1.6, "500 K": 1.71, "600 K": 1.77}}, "dielectric_response": {"method": "Perturbation theory in r²SCAN+rVV10 by our DFT code, on a shifted 2×2×2 mesh, with the ions' part from the harmonic modes at Γ. One soft mode can dominate that part in a cell.", "known_error": "These weren't themselves checked against measurements. In 356 oxide cells both constants were a median 2% above those of a method in VASP, whose static constant erred by about 25% against measured oxides. That one was 1.6 to 1.8 times too high for five of nine films with much La or Zr, and only 0.4 to 0.6 of the four highest measured constants, those of Nb₂O₅, SrTa₂O₆, LaLuO₃ and a bismuth borate.", "electronic_dielectric_constant": 3.17, "static_dielectric_constant": 9.59, "mean_born_charges_e": {"Al": 2.77, "N": -2.29, "O": -1.95, "Zr": 4.3}}, "run_times": ["r²SCAN+rVV10 relaxation, perturbation theory with a field and Allen–Feldman sums in our DFT code (98 atoms): 306 s on 16 vCPUs (AMD EPYC)."]}